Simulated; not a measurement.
{"formula": "LaBiCu2O2Se2", "space_group": "P4mm", "property": "point defect", "of": {"defect": "F on O's site"}, "method": {"name": "DD-RSH-CAM supercell at one k-point, with the atoms held where r²SCAN left them after a search in PBEsol, and corrected for its size", "program": "VASP 6.6.1, with our DFT code for the band gap and the permittivities, and pydefect 0.10.1 for the correction", "known_error": "Seventeen donors' levels were 0.19 eV from measured ones on average, but the six deeper than 0.1 eV were 0.4 off and the worst 1.7."}, "notes": ["Only the nearest neighbours are listed, so longer bonds may be left out.", "A shallow level's depth isn't the hybrid's own, since the model takes its mass and permittivity from the study in r²SCAN.", "The remaining notes are on the crystal's structure and ground state.", "r²SCAN binds monovalent Cu in oxides too weakly against divalent Cu and the metal, by about 0.1 eV for each Cu atom in our test against measurement. So it makes Cu₂O unstable against CuO and Cu, though the real one is stable.", "The ground state's two gaps alone don't show whether spin–orbit coupling has inverted the bands.", "r²SCAN puts Cu's and Ag's filled d levels too high, so such a compound's gap is typically 0.6 to 1.1 eV too narrow, and can close.", "With spin–orbit coupling a gap in r²SCAN is usually too narrow, unless the bands are inverted, so it needn't be nearer the real one than the gap without."], "caution": "Some of these results are doubtful; see the notes after them.", "values": {"host_band_gap_eV": 1.3, "stable_charges": [1, 0], "transition_levels": [{"charges": "+1/0", "above_valence_band_eV": 1.3, "below_conduction_band_eV": 0.0, "kind": "shallow donor"}]}, "structure": {"cell": {"a": 3.994, "c": 8.902}, "sites": [["La", "1a", 0, 0, 0], ["Bi", "1b", 0.5, 0.5, 0.2795], ["Cu", "2c", 0.5, 0, 0.6483], ["O", "2c", 0.5, 0, 0.1498], ["Se", "1a", 0, 0, 0.4843], ["Se", "1b", 0.5, 0.5, 0.8223]], "relaxed_in": "r²SCAN", "starting_structure": "a calculated one from the Open Quantum Materials Database"}, "ground_state": {"method": "r²SCAN", "program": "our DFT code", "energy_above_hull_meV_per_atom": 8, "magnetic_order": "none"}, "notes_on_the_results": {"notes": ["Those differ slightly, which adds to the error of any difference between the runs, and can by itself fail a check.", "Charges from +1 to −1 were calculated, in a supercell of 64 atoms whose images lie 11.3 Å apart. There, at one mean-value k-point, away from Γ, VASP relaxed eleven defect structures with PBEsol, and then, with r²SCAN, the best at each charge that the defect held. A relaxation stops, often at its first step in the second functional, once it is predicted to gain under 4 meV more in the first or 8 meV in the second, and that gain is counted. One that runs out of steps may have up to 50 meV left. The size correction (after Kumagai and Oba) uses a static permittivity of 23 to 63 by axis, from our DFT code's perturbation theory with r²SCAN. That functional gives this crystal a direct gap of only 0.48 eV, so the permittivity is a rough one, from a coarse k-mesh that avoids the points of high symmetry.", "VASP then ran DD-RSH-CAM on two of the defect's structures and on the perfect cell, with the atoms held. Those are the states that were stable in r²SCAN or might become so, and the hybrid hasn't tested any other charge. The valence-band top is the perfect cell's highest level, moved by r²SCAN's step from its k-point to the true top, and the gap of 1.3 eV is DD-RSH-CAM's by our DFT code. These values leave out spin–orbit coupling, which narrows the ground state's gap by 0.22 eV. DD-RSH-CAM's share of exact exchange falls from 100% at short range to 10% at long range, which is the inverse of the crystal's electronic permittivity, and is half way between at 0.4 Å. In our tests DD-RSH-CAM gives Cu₂O its measured gap, but makes those of CuCl, CuBr and CuI 0.5 to 0.8 eV too wide.", "As the Fermi level rises through the gap, the defect's charge goes from +1 to 0. (+1/0) is shallow: no deeper state of its electron was found, and a hydrogen-like model with a calculated band mass of 0.2 free-electron masses binds it by under 0.01 eV. No negative state was found to be stable in the gap.", "Counting from the valence-band top, the study from r²SCAN's energies, in HSE06's gap of 1.0 eV, has (+1/0) shallow, under 0.01 eV from the conduction-band bottom by a hydrogen-like model.", "At a charge of +1, it has 2 La at 2.41 Å, 2 Bi at 2.60 Å and 4 O at 2.79 Å, where O had 2 Bi at 2.31 Å, 2 La at 2.40 Å and 4 O at 2.82 Å.", "In DD-RSH-CAM some of the charge is in a band at a charge of 0, so that state is left out.", "At a charge of −1 the extra electrons spread widely from each of the search's usual starting structures that settled in PBEsol, whose conduction band lies too low. So four distorted starting structures were relaxed again at a k-point where that band lies 0.81 eV higher. The lowest structure that kept those electrons localised was relaxed in r²SCAN at the usual k-point, and kept them there too.", "These further numbers aren't settled. A state at a charge of 0 isn't counted, since some of the charge is in a band. If it is counted, then by DD-RSH-CAM's own states, at +1 and 0, (+1/0) lies 0.39 eV inside the conduction band. The energy of so spread an electron depends on the cell. At its one k-point, the perfect crystal's lowest empty level lies 0.69 eV above the conduction-band bottom, and the electron gains up to 0.17 eV by exchange with itself."]}, "run_times": {"this_property": ["Our DFT code, r²SCAN DFPT permittivity and Born charges with their ground state (8 atoms, 294 k-points, further k-points of its own for the field's response): 29 s on 16 vCPUs (AMD EPYC).", "Our DFT code, RPA@r²SCAN dielectric matrix at one q-point with its ground state (8 atoms, 4 k-points, 1,275 empty bands, 150 eV screening cutoff): 16 s on 16 vCPUs (AMD EPYC).", "Our DFT code, DD-RSH-CAM single point (8 atoms, 147 k-points): 2.1 min on 16 vCPUs (Intel Xeon).", "Our DFT code, DD-RSH-CAM's screened stand-in single point with band energies (8 atoms, 147 k-points, bands at 1 k-point): 59 s on 16 vCPUs (AMD EPYC).", "Our DFT code, r²SCAN single point, 2 runs (8 atoms): 7 s (64 k-points) and 7 s (294 k-points) on 4 vCPUs (AMD EPYC).", "Our DFT code, HSE06 single point with band energies (8 atoms, 147 k-points, bands at 1 k-point): 56 s on 16 vCPUs (AMD EPYC).", "Our DFT code, r²SCAN single point with band energies (8 atoms, 128 k-points, bands at 4 k-points): 9 s on 4 vCPUs (AMD EPYC).", "Our DFT code, r²SCAN DFPT permittivity and Born charges with their ground state (8 atoms, 64 k-points): 4.7 min on 4 vCPUs (AMD EPYC).", "Our DFT code, r²SCAN DFPT Γ-point phonons with their ground state (8 atoms, 64 k-points): 21 min on 4 vCPUs (AMD EPYC).", "pydefect, finite-size charge corrections, 12 runs: 2 to 3 s each on 4 vCPUs, summing to 31 s.", "Its runs, timed or not, include those on the perfect crystal, and the semilocal search for the defect's structures."]}}